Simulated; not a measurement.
{"property": "binding energies and charge levels of a defect pair", "host": "monoclinic ZrO₂", "formula": "ZrO2", "space_group": "P2_1/c", "defect": "La on a site of Zr next to Y on a site of Zr", "symbol": "La_Zr–Y_Zr", "method": "The defects' values and the gaps are calculated by DFT, and not measured. The main ones are the hybrid HSE06's, with PBE0's and r²SCAN's beside them where those were obtained. The program is the DFT code, a plane-wave PAW code, at 420 eV, with one mean-value k-point in each supercell. In every functional the cell is held at r²SCAN's lattice, and the host's sites and the distances between them are r²SCAN's. At each charge r²SCAN relaxed many starts in the small cell (sites, bonds made or broken, spins and random moves), and the best of those in the main cell. HSE06 then relaxed the best few at the charges that might be stable, with further starts where a carrier might settle on one atom. PBE0, whose gap is wider, relaxed HSE06's lowest states again. Charged cells have Kumagai and Oba's correction (Phys. Rev. B 89, 195205), by our own code, with the static permittivity. Band edges are the perfect crystal's in the same functional, a hybrid's from a coarse mesh plus r²SCAN's change to a fine one, and they aren't shifted to the measured gap. As a check of the size, r²SCAN's lowest structures were relaxed again in the large cell. There is no spin–orbit coupling, dispersion term or vibrational energy. Each run's spin is collinear and fixed. Open shells with no net spin were tried only on dangling bonds in a covalent crystal, or where some moments had turned over by themselves. Holes on separate anions were mostly tried only with parallel spins, so their net spin is undecided.", "known_error": "Against 60 measured levels of pairs, most of them in Si and none a deep one in an oxide, this method's HSE06 missed by 0.09 eV on average and by at most 0.42, so close levels or spins may be in the wrong order, and 14 of the 60 came out metastable or at or beyond a band's edge. Against 18 measured binding energies HSE06 missed by 0.21 eV on average and by at most 0.74, nearly always binding too strongly. Other functionals' values weren't checked against measurements. Levels in wide-gap oxides and nitrides are probably less sure, since they move with the share of exact exchange. The large cell moved about 95% of r²SCAN's levels and bindings by 0.09 eV or less, though it tends to move a layered host's further. Searching 61 defects again, with three times the random moves, found a lower state in HSE06 for 5 of them, by 0.2 to 0.5 eV, and at 7 of 183 stable charges.", "definitions": "The two parts are nearest neighbours of their kinds of site, and an interstitial lies beside its partner or on an atom beside it. A binding energy is the separate parts' energy less the pair's, so it's positive where they attract. At a fixed charge the parts share it in the cheapest way that their counted states allow, which may leave a hole (h⁺) or an electron (e⁻) to the crystal. At a given Fermi level each has its own stable charge, and electrons come and go at that level. A neutral defect is the lowest of its neutral state and its charged ones with their carriers given to the crystal, at the band's edge or self-trapped. Each charge has the lowest sites, shape and spin that were found for it, so a level may join states on unlike sites. Levels are thermodynamic. Stable charges, structures and unlabelled values are HSE06's. A level at or just beyond an edge is of a localised state, and may lie inside the real gap, above all where HSE06's is too narrow. Another functional's values are for the same charges, from its own valence band, and may lie outside its own gap. They're left out where no such state was obtained in it, or its lowest isn't counted. A state isn't counted if a carrier has over 30% of its weight spread on the far half of the atoms, so shallow, hydrogen-like levels are missing, and such a donor or acceptor shows as charged across the gap. Nor is one in which the host breaks down at an extreme charge, by joining its anions with more holes than the parts bring or by further atoms leaving their sites, though most that have a milder charge's shape do count, as do most pairs with v_O at +2. Such states weren't searched in full. A state's energy is its cell's less the perfect cell's, with its electrons exchanged at the valence band's top and no reservoir for its atoms. Its nearest atoms are in Å from its middle. An atom's moment is the spin in its share of the cell, which can be a neighbour's dangling bond's. A small v is a vacancy.", "notes_with_values_in_HSE06_unless_they_name_another_method": ["Some of these results are doubtful; see the notes after them."], "band_gap_eV": {"HSE06": 5.21, "PBE0": 5.97, "r2SCAN": 4.16}, "binding_energies": {"at_fixed_charge": [{"reaction": "La_Zr(+1) + Y_Zr(+1) → La_Zr–Y_Zr(+2)", "doubt": "Undecided, since in HSE06 it would move by -1.5 eV with the rearranged states that aren't counted.", "binding_eV": {"HSE06": 0.99, "PBE0": 1.0}}, {"reaction": "La_Zr(+1) + Y_Zr(0) → La_Zr–Y_Zr(+1)", "doubt": "Undecided, since in HSE06 it would move by -1.0 eV with the rearranged states that aren't counted.", "binding_eV": {"HSE06": 0.93, "PBE0": 0.92}}, {"reaction": "La_Zr(0) + Y_Zr(0) → La_Zr–Y_Zr(0)", "doubt": "Undecided, since in HSE06 it would move by -0.8 eV with the rearranged states that aren't counted.", "binding_eV": {"HSE06": 0.83, "PBE0": 0.83}}, {"reaction": "La_Zr(-1) + Y_Zr(-1) → La_Zr–Y_Zr(-2)", "binding_eV": {"HSE06": -0.13, "PBE0": -0.12, "r2SCAN": -0.12, "r2SCAN_in_the_large_cell": -0.11}}], "by_fermi_level_in_HSE06": [{"fermi_level": "the host's own trapped hole's", "reaction": "La_Zr(+2) + Y_Zr(+1) + e⁻ → La_Zr–Y_Zr(+2)", "doubt": "Undecided, since in HSE06 it would move by -1.4 eV with the rearranged states that aren't counted.", "binding_eV": {"HSE06": 0.89}}, {"fermi_level": "mid-gap", "reaction": "La_Zr(-1) + Y_Zr(-1) → La_Zr–Y_Zr(-2)", "binding_eV": {"HSE06": -0.13}}, {"fermi_level": "the conduction band's bottom", "reaction": "La_Zr(-1) + Y_Zr(-1) → La_Zr–Y_Zr(-2)", "binding_eV": {"HSE06": -0.13}}], "between_neutral_defects_in_HSE06": {"binding_eV": {"HSE06": 0.83}, "with_their_carriers_in_the_crystal": []}, "further_apart_in_r2SCAN": {"charge": -2, "about": "Some pairings beyond nearest neighbours, on the nearest pair's kinds of site, each relaxed once at its spin, with no search. A negative energy means that it's bound more strongly.", "pairings": [{"sites_apart_Å": 4.56, "energy_above_the_nearest_pair_eV": {"r2SCAN": -0.03}}]}}, "stable_charges_in_HSE06": [2, 1, 0, -2], "charge_transition_levels": [{"transition": "(+2/+1)", "above_valence_band_eV": {"HSE06": 0.37, "PBE0": 0.76}, "below_conduction_band_in_HSE06_eV": 4.84}, {"transition": "(+1/0)", "above_valence_band_eV": {"HSE06": 0.46, "PBE0": 0.83, "r2SCAN": -0.21, "r2SCAN_in_the_large_cell": -0.22}, "below_conduction_band_in_HSE06_eV": 4.75}, {"transition": "(0/-2)", "above_valence_band_eV": {"HSE06": 1.09, "PBE0": 1.47, "r2SCAN": 0.33, "r2SCAN_in_the_large_cell": 0.34}, "below_conduction_band_in_HSE06_eV": 4.12}], "levels_of_metastable_charges_between": [{"transition": "(0/-1)", "above_valence_band_eV": {"HSE06": 1.23, "r2SCAN": 0.27}, "below_conduction_band_in_HSE06_eV": 3.98}, {"transition": "(-1/-2)", "above_valence_band_eV": {"HSE06": 0.94, "r2SCAN": 0.39}, "below_conduction_band_in_HSE06_eV": 4.27}], "parts_alone": {"La_Zr": {"stable_charges_in_HSE06": [2, 1, 0, -1], "charge_transition_levels": [{"transition": "(+2/+1)", "above_valence_band_eV": {"HSE06": 0.28, "PBE0": 0.66}, "below_conduction_band_in_HSE06_eV": 4.93}, {"transition": "(+1/0)", "above_valence_band_eV": {"HSE06": 0.36, "PBE0": 0.74, "r2SCAN": -0.12, "r2SCAN_in_the_large_cell": -0.11}, "below_conduction_band_in_HSE06_eV": 4.85}, {"transition": "(0/-1)", "above_valence_band_eV": {"HSE06": 0.73, "PBE0": 1.11, "r2SCAN": 0.16, "r2SCAN_in_the_large_cell": 0.18}, "below_conduction_band_in_HSE06_eV": 4.47}]}, "Y_Zr": {"stable_charges_in_HSE06": [1, 0, -1], "charge_transition_levels": [{"transition": "(+1/0)", "above_valence_band_eV": {"HSE06": 0.31, "PBE0": 0.68}, "below_conduction_band_in_HSE06_eV": 4.9}, {"transition": "(0/-1)", "above_valence_band_eV": {"HSE06": 0.48, "PBE0": 0.86}, "below_conduction_band_in_HSE06_eV": 4.73}]}}, "states": [{"method": "HSE06", "charge": 2, "stable_for_fermi_levels_eV": [0.0, 0.37], "net_spin_μB": 2, "structure": "One La lies on a 7-fold site of Zr, with 8 O at 2.36 to 3.05 Å. One Y lies on a 7-fold site of Zr, with 7 O at 2.17 to 2.36 Å. Those two atoms are 3.62 Å apart. Of the host's other atoms, these have drawn together: O–O from 2.80 to 1.44 Å. Of the host's other atoms, these have drawn apart: Zr–O from 2.16 to 3.15 Å. Its largest moments, in μB, are 0.82 on O, 0.49 on O and 0.46 on O.", "energy_eV": {"HSE06": -1728.153}, "of_which_Kumagai_Oba_correction_eV": 0.363, "nearest_atoms": ["La -1.16 1.37 -0.18", "Y 1.16 -1.37 0.18", "O 2.98 -0.26 0.57", "O 2.40 -3.01 -0.56", "O 0.46 0.12 -1.36", "O 1.96 -2.15 2.20", "O -0.49 -2.60 1.26", "O -0.04 0.08 1.56", "O -0.03 -2.53 -1.49", "O -2.04 0.36 -2.12", "O -0.17 2.84 1.40", "O -3.30 2.31 -0.61", "O 0.13 2.90 -1.48", "O -2.66 -0.09 0.95", "O -2.72 0.46 2.27", "O 2.08 2.99 2.11", "O -5.19 2.65 -1.49"], "next_state_found": {"method": "HSE06", "higher_by_eV": {"HSE06": 0.03}, "net_spin_μB": 2, "structure": "One La lies on a 7-fold site of Zr, with 8 O at 2.31 to 3.10 Å. One Y lies on a 7-fold site of Zr, with 7 O at 2.15 to 2.36 Å. Those two atoms are 3.55 Å apart. Of the host's other atoms, these have drawn together: O–O from 2.80 to 1.43 Å. Of the host's other atoms, these have drawn apart: Zr–O from 2.16 to 3.10 Å. Its largest moments, in μB, are 0.82 on O, 0.52 on O and 0.43 on O."}}, {"method": "HSE06", "charge": 1, "stable_for_fermi_levels_eV": [0.37, 0.46], "net_spin_μB": 1, "structure": "One La lies on a 7-fold site of Zr, with 8 O at 2.31 to 3.14 Å. One Y lies on a 7-fold site of Zr, with 7 O at 2.16 to 2.37 Å. Those two atoms are 3.60 Å apart. Of the host's other atoms, these have drawn together: O–O from 2.80 to 1.43 Å. Of the host's other atoms, these have drawn apart: Zr–O from 2.16 to 3.08 Å. Its largest moments, in μB, are 0.48 on O and 0.47 on O.", "energy_eV": {"HSE06": -1727.783}, "of_which_Kumagai_Oba_correction_eV": 0.158, "nearest_atoms": ["La -1.17 1.36 -0.19", "Y 1.17 -1.36 0.19", "O 2.98 -0.24 0.59", "O 2.38 -3.00 -0.55", "O 0.46 0.12 -1.37", "O 1.97 -2.14 2.20", "O -0.29 2.86 1.34", "O -0.49 -2.57 1.27", "O -0.02 0.12 1.57", "O -2.04 0.37 -2.14", "O -0.03 -2.52 -1.49", "O -3.29 2.34 -0.61", "O 0.12 2.90 -1.47", "O -2.68 -0.04 1.02", "O -2.76 0.46 2.36", "O -5.19 2.68 -1.47"], "next_state_found": {"method": "HSE06", "higher_by_eV": {"HSE06": 0.16}, "net_spin_μB": 1, "structure": "One Y lies 0.31 Å from a 7-fold site of Zr, with 7 O at 2.13 to 2.43 Å. One La lies on a 7-fold site of Zr, with 7 O at 2.31 to 2.56 Å. Those two atoms are 3.94 Å apart. Of the host's other atoms, these have drawn together: O–O from 2.55 to 1.46 Å. Its largest moments, in μB, are 0.52 on O and 0.42 on O."}}, {"method": "HSE06", "charge": 0, "stable_for_fermi_levels_eV": [0.46, 1.09], "net_spin_μB": 0, "structure": "One Y lies 0.32 Å from a 7-fold site of Zr, with 7 O at 2.12 to 2.46 Å. One La lies on a 7-fold site of Zr, with 7 O at 2.23 to 2.59 Å. Those two atoms are 3.93 Å apart. Of the host's other atoms, these have drawn together: O–O from 2.55 to 1.46 Å and O–Zr from 3.61 to 2.88 Å.", "energy_eV": {"HSE06": -1727.327}, "of_which_Kumagai_Oba_correction_eV": 0, "nearest_atoms": ["Y 1.39 1.36 -0.26", "La -1.39 -1.36 0.26", "O -0.59 2.12 -0.38", "O 2.58 2.78 -1.39", "O 0.98 -0.49 0.84", "O 2.12 2.64 1.40", "O -0.29 -3.17 -0.45", "O 0.41 0.27 -1.95", "O 2.97 -0.05 -1.16", "O -2.40 0.10 -1.22", "O -0.76 -2.20 2.40", "O -2.75 0.17 1.58", "O -2.71 -2.60 -1.40", "O -3.16 -2.67 1.37", "O 2.24 -0.14 1.49"], "next_state_found": {"method": "HSE06", "higher_by_eV": {"HSE06": 0.11}, "net_spin_μB": 0, "structure": "One O lies between the sites, with 1 O at 1.45 Å, 1 Zr at 2.22 Å and 1 Y at 2.23 Å. One La lies on a 7-fold site of Zr, with 7 O at 2.23 to 2.47 Å. One Y lies on a 7-fold site of Zr, with 7 O at 2.18 to 2.34 Å. A 3-fold site of O is empty, 1.04 Å from the O, 5.54 Å from the La and 2.23 Å from the Y."}}, {"method": "HSE06", "charge": -1, "stable_for_fermi_levels_eV": null, "net_spin_μB": 1, "structure": "One Y lies on a 7-fold site of Zr, with 7 O at 2.16 to 2.48 Å. One La lies on a 7-fold site of Zr, with 7 O at 2.26 to 2.45 Å. Those two atoms are 3.93 Å apart. Its largest moments, in μB, are 0.54 on O and 0.40 on O.", "energy_eV": {"HSE06": -1726.097}, "of_which_Kumagai_Oba_correction_eV": 0.01}, {"method": "HSE06", "charge": -2, "stable_for_fermi_levels_eV": [1.09, 5.21], "net_spin_μB": 0, "structure": "One La lies on a 7-fold site of Zr, with 7 O at 2.26 to 2.45 Å. One Y lies on a 7-fold site of Zr, with 7 O at 2.14 to 2.36 Å. Those two atoms are 3.49 Å apart.", "energy_eV": {"HSE06": -1725.155}, "of_which_Kumagai_Oba_correction_eV": 0.195, "nearest_atoms": ["La -1.15 -1.30 -0.19", "Y 1.15 1.30 0.19", "O 2.97 2.38 0.54", "O 2.31 -0.40 -0.58", "O -0.40 0.20 1.41", "O -3.10 -0.24 -0.62", "O 0.37 2.84 -1.29", "O -2.37 -3.08 0.55", "O 2.00 0.49 2.18", "O 0.05 0.26 -1.60", "O -0.08 2.89 1.44", "O -1.99 -2.10 -2.30", "O 0.53 -2.61 -1.33", "O 0.08 -2.53 1.53"], "next_state_found": {"method": "HSE06", "higher_by_eV": {"HSE06": 0.07}, "net_spin_μB": 0, "structure": "One La lies on a 7-fold site of Zr, with 7 O at 2.25 to 2.44 Å. One Y lies on a 7-fold site of Zr, with 7 O at 2.18 to 2.39 Å. Those two atoms are 4.03 Å apart."}}], "search": {"charges_tried": [-4, -3, -2, -1, 0, 1, 2], "r2SCAN_relaxations_in_the_small_cell": 463, "r2SCAN_relaxations_in_the_main_cell": 41, "HSE06_relaxations": 38}, "host_crystal": {"lattice": "relaxed in r²SCAN", "primitive_cell_Å": ["5.1540 0.0000 -0.0098", "0.0000 5.2256 0.0000", "-0.8618 0.0000 5.2606"], "atoms_Å": ["Zr 0.9036 0.2201 1.5249", "Zr 3.3885 5.0055 3.7259", "Zr 3.8195 2.8328 1.0956", "Zr 0.4727 2.3927 4.1552", "O -0.1904 3.8812 2.7459", "O 4.4826 1.3444 2.5049", "O 4.0516 1.2684 5.1352", "O 0.2405 3.9572 0.1156", "O 1.6574 0.8734 3.4432", "O 2.6348 4.3522 1.8076", "O 2.2039 3.4861 4.4379", "O 2.0883 1.7394 0.8129"], "static_permittivity_in_r2SCAN_xx_yy_zz": [22.5, 21.0, 16.8], "supercells": {"small": {"atoms": 72, "nearest_image_Å": 9.6}, "main": {"atoms": 144, "nearest_image_Å": 12.5, "matrix": [[-1, -2, -1], [1, -2, 1], [-2, 1, 1]], "k_point": [0.23, -0.23, 0.208]}, "large": {"atoms": 288, "nearest_image_Å": 16}}}, "notes_on_the_results": {"notes_with_values_in_HSE06_unless_they_name_another_method": ["La_Zr–Y_Zr(+2) has more bonds between the host's anions than at -2, so its further holes may be held by the rearranged host as much as by the defect.", "La_Zr–Y_Zr(+1) has more bonds between the host's anions than at -2, so its further holes may be held by the rearranged host as much as by the defect.", "La_Zr–Y_Zr(+2) has a state in which atoms of the host have joined or left their sites to take the further holes, which isn't counted. It would lie under the less positive charges for a Fermi level below 0.64 eV. The state that is given lies 0.45 eV above it.", "La_Zr(+1) has a state in which atoms of the host have joined or left their sites to take the further holes, which isn't counted. It would lie under the less positive charges for a Fermi level below 1.02 eV. The state that is given lies 0.96 eV above it.", "La_Zr(+2) has a state in which atoms of the host have joined or left their sites to take the further holes, which isn't counted. It would lie under the less positive charges for a Fermi level below 0.73 eV. The state that is given lies 0.82 eV above it.", "Y_Zr(+1) has a state in which atoms of the host have joined or left their sites to take the further holes, which isn't counted. It would lie under the less positive charges for a Fermi level below 0.91 eV. The state that is given lies 1.03 eV above it.", "Y_Zr(+2) has a state in which atoms of the host have joined or left their sites to take the further holes, which isn't counted. It would lie under the less positive charges for a Fermi level below 0.67 eV.", "In HSE06 the host traps a hole by itself, 0.17 eV from the band's edge, so a further one that a defect holds no more than 0.05 eV deeper isn't counted."]}, "run_times": ["search of many r²SCAN relaxations, four at a time, in the small cell, 9 runs (72 atoms): 425 to 3,155 s each on 16 vCPUs (AMD EPYC, Intel Xeon).", "r²SCAN relaxation, in the main cell, 43 runs: 39 to 436 s each on 8 vCPUs (AMD EPYC).", "HSE06 band edges, in the primitive cell (12 atoms): 15 s on 32 vCPUs (AMD EPYC).", "r²SCAN band edges, in the primitive cell, 2 runs (12 atoms): 4 to 33 s each on 32 vCPUs (AMD EPYC).", "HSE06 relaxation, in the main cell, 39 runs: 6 to 34 s each on one H100.", "r²SCAN relaxation, in the large cell, 5 runs: 4 to 12 s each on one H100.", "PBE0 relaxation, in the main cell, 5 runs: 5 to 17 s each on one H100.", "PBE0 band edges, in the primitive cell (12 atoms): 13 s on 32 vCPUs (AMD EPYC)."]}